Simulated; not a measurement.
{"formula": "LiPdGa2", "space_group": "Fm-3m", "property": "relaxed structure and formation energy", "method": {"name": "r²SCAN", "program": "dft", "known_error": "On alloys and other crystals with few anions or none in our tests, it missed measured formation enthalpies by 0.05 eV per atom and volumes by 1.5% on average. Its competing phases and elements may have used one too. Put on one zero, their energies agreed within 0.13 meV per atom in nine of ten, but about one magnetic run in fifty ended in another state."}, "notes": ["A learned potential took the relaxation's first steps, and DFT finished it. No distortion of lower symmetry was looked for, except any that an order of spins or orbitals brings, so the crystal may be unstable against one.", "The hull is built from a list of measured and predicted phases of these elements, in the same method. Most of those were relaxed by a learned potential and then loosely by DFT, which in a few left the potential's cell as it was.", "In our tests the cohesive energies of 22 transition metals missed by 0.4 eV per atom on average, and a compound carries its elements' errors in proportion.", "The states at the Fermi level are averaged over about 0.1 eV.", "Our list of phases has no other structure of this formula, so none was compared."], "values": {"formation_energy_eV_per_atom": -0.521, "energy_above_hull_meV_per_atom": 8, "cohesive_energy_eV_per_atom": 3.36, "band_gap_eV": 0.0, "states_at_fermi_level_per_eV_per_atom": 0.2, "unenhanced_sommerfeld_coefficient_mJ_per_K2_per_mol_of_atoms": 0.48, "density_g_per_cm3": 7.37, "volume_Å3_per_atom": 14.24, "magnetic_order": "none", "dimensions_of_bonding": 3, "is_polar": false, "nearest_neighbours_Å": {"Li–Ga": 2.64, "Pd–Ga": 2.64}, "neighbours": {"Li": "8 Ga at 2.64 Å and 6 Pd at 3.05 Å", "Pd": "8 Ga at 2.64 Å and 6 Li at 3.05 Å", "Ga": "4 Pd at 2.64 Å, 4 Li at 2.64 Å and 6 Ga at 3.05 Å"}, "lowest_mixture_of_other_formulas": [{"formula": "Li13Pd6Ga21", "space_group": "Im-3", "share_of_atoms": 0.526, "formation_energy_eV_per_atom": -0.469, "structure_is_by_analogy": true}, {"formula": "PdGa", "space_group": "P2_13", "share_of_atoms": 0.237, "formation_energy_eV_per_atom": -0.656, "structure_is_from": "the Materials Project"}, {"formula": "Li3Pd2Ga4", "space_group": "P-3m1", "share_of_atoms": 0.237, "formation_energy_eV_per_atom": -0.537, "structure_is_from": "Alexandria"}], "energy_above_that_mixture_meV_per_atom": 8}, "measured": ["Measured at an unlisted temperature: a = 6.055 Å (Czybulka et al., Journal of the Less-Common Metals 161, 303, 1990; COD 1527264). The relaxed volume is 2.6% larger.", "Measured: volume 13.87 Å³/atom (diffraction)."], "structure": {"cell": {"a": 6.107}, "sites": [["Li", "4a", 0, 0, 0], ["Pd", "4b", 0.5, 0.5, 0.5], ["Ga", "8c", 0.25, 0.25, 0.25]], "relaxed_in": "r²SCAN", "before_relaxation": {"source": "a measured one from the Crystallography Open Database", "space_group": "Fm-3m", "cell": {"a": 6.055}, "sites": [["Li", "4a", 0, 0, 0], ["Pd", "4b", 0.5, 0.5, 0.5], ["Ga", "8c", 0.25, 0.25, 0.25]]}}, "notes_on_the_results": {"notes": ["The formation energy is relative to bcc Li, fcc Pd (ferromagnetic in r²SCAN, unlike the real metal; the moments lower it by about 10 meV per atom) and α-Ga.", "The relaxed crystal is itself among the listed phases, one from the Materials Project, and the Materials Project or the COD lists a sample in its space group.", "No moments survive from a start with parallel spins."]}, "run_times": {"relaxation_and_ground_state": ["r²SCAN single point, 3 runs (4 atoms): from 5 s (8×8×8 k-mesh, spin-polarised, light settings) to 6 s (6×6×6 k-mesh, spin-polarised) on 4 vCPUs (AMD EPYC), summing to 16 s.", "r²SCAN relaxation, 2 runs (4 atoms): 5 s (9×9×9 k-mesh, 4 steps) and 14 s (15×15×15 k-mesh, 5 steps) on 4 vCPUs (AMD EPYC).", "r²SCAN single point with band energies (4 atoms, 9×9×9 k-mesh, bands at 132 k-points): 7 s on 4 vCPUs (AMD EPYC).", "Together these used 2.8 vCPU-minutes."]}}